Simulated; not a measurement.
{"formula": "Y3Pt2Sn3", "space_group": "Cmcm", "property": "relaxed structure and formation energy", "method": {"name": "r²SCAN", "program": "our DFT code", "known_error": "On alloys and other crystals with few anions or none in our tests, it missed measured formation enthalpies by 0.05 eV per atom and volumes by 1.5% on average. Its competing phases and elements may have used any of our builds. Put on one zero, their energies agreed within 0.13 meV per atom in nine of ten, but about one magnetic run in fifty ended in another state."}, "notes": ["A learned potential took the relaxation's first steps, and DFT finished it. No distortion of lower symmetry was looked for, except any that an order of spins or orbitals brings, so the crystal may be unstable against one.", "The values with spin–orbit coupling rest on a further run, with no atom moved. All the others leave it out. In our tests on six compounds, our DFT code and VASP differed by 0.01 eV per atom on average in the coupling's effect on the formation energy.", "The hull is built from a list of measured and predicted phases of these elements, in the same method. Most of those were relaxed by a learned potential and then loosely by DFT, which in a few left the potential's cell as it was.", "In our tests the cohesive energies of 22 transition metals missed by 0.4 eV per atom on average, and a compound carries its elements' errors in proportion.", "The states at the Fermi level are averaged over about 0.1 eV.", "A label such as Y1 counts that element's sites, in the structure's order.", "The formation energy is relative to hcp Y (ferromagnetic in r²SCAN, unlike the real metal; the moments lower that metal by about 40 meV per Y atom), fcc Pt and grey Sn.", "Our list of phases has no other structure of this formula, so none was compared.", "r²SCAN puts grey tin, the reference for Sn, about 0.1 eV per atom too far below white tin, the metal (against the real difference in Mehl et al., arXiv:2010.07168). So a metal's formation energy can be about 0.1 eV too high for each Sn atom, as our fit to measured intermetallics also finds, with a wide scatter. That changes its energy above the hull only where elemental Sn is a competing phase."], "values": {"formation_energy_eV_per_atom": -1.081, "energy_above_hull_meV_per_atom": 20, "cohesive_energy_eV_per_atom": 5.27, "band_gap_eV": 0.0, "states_at_fermi_level_per_eV_per_atom": 0.29, "unenhanced_sommerfeld_coefficient_mJ_per_K2_per_mol_of_atoms": 0.68, "density_g_per_cm3": 8.99, "volume_Å3_per_atom": 23.38, "magnetic_order": "none", "formation_energy_with_spin_orbit_eV_per_atom": -1.07, "band_gap_with_spin_orbit_eV": 0.0, "states_at_fermi_level_with_spin_orbit_per_eV_per_atom": 0.29, "dimensions_of_bonding": 3, "is_polar": false, "nearest_neighbours_Å": {"Pt–Sn": 2.66, "Y–Pt": 3.03}, "neighbours": {"Y1": "4 Pt at 3.17 Å, 5 Sn (1 at 3.17, 2 at 3.20 and 2 at 3.29 Å) and 2 Y at 3.64 Å", "Y2": "4 Pt (1 at 3.03, 2 at 3.30 and 1 at 3.57 Å), 7 Sn at 3.18 to 3.43 Å and 1 Y at 3.64 Å", "Pt": "4 Sn (2 at 2.66, 1 at 2.72 and 1 at 2.86 Å) and 6 Y at 3.03 to 3.57 Å", "Sn1": "2 Pt at 2.72 Å (104° apart) and 7 Y (1 at 3.17, 4 at 3.18 and 2 at 3.20 Å)", "Sn2": "3 Pt (2 at 2.66 and 1 at 2.86 Å), 1 Sn at 2.96 Å and 6 Y at 3.20 to 3.43 Å"}, "lowest_mixture_of_other_formulas": [{"formula": "YPtSn", "space_group": "P-62m", "share_of_atoms": 0.75, "formation_energy_eV_per_atom": -1.183, "structure_is_by_analogy": true}, {"formula": "YSn", "space_group": "Cmcm", "share_of_atoms": 0.25, "formation_energy_eV_per_atom": -0.853, "structure_is_by_analogy": true}], "energy_above_that_mixture_meV_per_atom": 20}, "structure": {"cell": {"a": 4.546, "b": 10.857, "c": 15.161}, "sites": [["Y", "4c", 0, 0.1454, 0.25], ["Y", "8f", 0, 0.4188, 0.1112], ["Pt", "8f", 0, 0.302, 0.609], ["Sn", "4c", 0, 0.853, 0.25], ["Sn", "8f", 0, 0.1283, 0.0331]], "relaxed_in": "r²SCAN", "before_relaxation": {"source": "a guess, made by putting other elements into a known structure and scaling its cell", "space_group": "Cmcm", "cell": {"a": 4.518, "b": 10.991, "c": 15.186}, "sites": [["Y", "4c", 0, 0.1428, 0.25], ["Y", "8f", 0, 0.4218, 0.1106], ["Pt", "8f", 0, 0.2944, 0.6059], ["Sn", "4c", 0, 0.847, 0.25], ["Sn", "8f", 0, 0.1328, 0.0373]]}}, "notes_on_the_results": {"notes": ["No lower state came from starting with parallel spins.", "Its electrons could fill whole bands, but these overlap the next by at least 1.52 eV."]}, "run_times": {"relaxation_and_ground_state": ["The learned potential PET-MAD, first guess at the structure, which DFT may not use (16 atoms): 9 s on 4 vCPUs (AMD EPYC).", "Our DFT code, r²SCAN single point, 2 runs (16 atoms): 18 s (30 k-points, spin-polarised) and 20 s (96 k-points, light settings) on 4 vCPUs (AMD EPYC).", "Our DFT code, r²SCAN single point, 3 runs (16 atoms): from 14 s to 17 s (both of those: 96 k-points, spin-polarised, light settings) on 16 vCPUs (AMD EPYC), summing to 47 s.", "Our DFT code, r²SCAN relaxation (16 atoms, 120 k-points, 7 steps): 18 s on 16 vCPUs (AMD EPYC).", "Our DFT code, r²SCAN single point with band energies (16 atoms, 180 k-points, bands at 150 k-points): 23 s on 16 vCPUs (AMD EPYC).", "Our DFT code, r²SCAN single point with density of states (16 atoms, 54 k-points, 432-point k-mesh for the density of states): 15 s on 16 vCPUs (AMD EPYC).", "Our DFT code, r²SCAN+SOC single point with density of states (16 atoms, 54 k-points, 432-point k-mesh for the density of states): 46 s on 16 vCPUs (AMD EPYC).", "Together these used 43 vCPU-minutes."]}}